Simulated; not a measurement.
{"step": "Ir(cod)(Cp)* → Ir(cyclo[CCH2CH2CHCHCH2CH2CH])(Cp)* + H*", "covered_by": "CO*, 14 in the cell, or 7.7 a nm²", "abbreviations": {"cod": "1,5-cyclooctadiene, C8H12", "Cp": "cyclopentadienyl, C5H5"}, "face": "Ir(211)", "about": "Part of a network of reactions for the thermal atomic layer deposition of Ir on itself. The slab was cut from the crystal at rev-vdW-DF2's lattice (a = 3.859 Å), and is 8.5 Å thick, with its lowest 50% of atoms held. It has (111) terraces three atoms wide, between (100) steps. In rev-vdW-DF2's tests of this slab with Cl, CO and an adatom, a finer k-mesh than the energies' moved an energy of adsorption by up to 0.008 eV (0.4%), a wider cell (where the site was the same) by 0.009 eV (0.5%), and more held layers by 0.02 eV (1.2%), where the percentages are of those energies' mean size.", "method": "Plane-wave PAW DFT in our DFT code. rev-vdW-DF2 made the structures and vibrations, from starts that learned potentials proposed, and r²SCAN+rVV10, optB88-vdW and RPBE are single points on those structures. optB88-vdW is close kin to rev-vdW-DF2, so their agreement shows little. RPBE has no dispersion, so it binds large fragments too weakly, to the slab and to each other. A star marks what is adsorbed. Energies are electronic, with no zero-point energy unless they say so. PET-MAD ran with D3 dispersion. The slab is Ir120, with its lowest 60 atoms held, in a cell of 1.82 nm² by 27.5 Å, with a dipole correction. Its k-mesh is 2×2 shifted for structures and 2×2 shifted for energies, which are extrapolated from a Gaussian smearing of 0.2 eV. Each energy had a search for lower electronic states. rev-vdW-DF2's also tested for a magnet, and the other methods have spin only where it found one. In a bond or a structure the slab's atoms are marked (s) and the layer's (l), and z is from the slab's highest atom under the layer alone. Atoms count as bonded within 1.22 times the sum of their covalent radii plus 0.1 Å, and hollows of different stacking aren't told apart. Wavenumbers are with the slab held still, so by the reduced mass the stretch of a bond to one of its atoms is too low, by up to about half where that atom is much the lighter. The layer is held still too, so the stretch of a heavy atom's bond to one of its light atoms can be several times too low. The layer's copies are spectators, and whatever the equation names is added to them. Every structure has that same count, which stay whole on the slab but are arranged anew, and its energy is taken against the layer alone, as its own search arranged it, which needn't be the lowest way. What is added can squeeze the spectators into the rest of a small cell, which can cost more than on a wide face at this coverage. Only a metal atom that is added, bare or in a complex, may bond to spectators, and not if one of its ligands is their like. Any other bond to one counts as another species, and so as another step. Whether such a layer would form, or last at a process's temperature, isn't tested here. Each reactant and product is at its lowest found, in a cell of its own with the whole layer. But Ir(cod)(Cp)* was sought by landing the free molecule, so a lower form may lie behind a barrier. A path may pass through such a form, and the values still count from the given one.", "the_layer_alone_in_rev-vdW-DF2": {"copies_by_their_bonds": {"C to 1 Ir": 14}}, "search": "The learned potential PET-MAD began 18 scans and 40 guesses with the bonds half made, tried tops in 64 further arrangements of the spectators, and refined the lowest. A further search put DFT's top on the clean face among the spectators. DFT tried only the lowest few paths, and a lower one may exist. Moves between sites, of the spectators too, are taken to be faster than the step.", "known_errors": ["Against 15 barriers of small molecules on Ru, Rh, Ir and NiAl, derived from measurements (three are those of functionals that match molecular beams, one of them RPBE), the mean absolute error was 0.41 eV (46% of the mean size) in rev-vdW-DF2, 0.50 (55%) in r²SCAN+rVV10, 0.35 (39%) in optB88-vdW and 0.16 (18%) in RPBE. On average rev-vdW-DF2 put the 7 from the gas 0.56 eV (77%) too low, the 5 splittings on the surface 0.29 eV (31%) too low and the 3 recombinations 0.28 eV (22%) too high. In rev-vdW-DF2, 29 differences between them of over 0.2 eV (0.87 on average) were 58% off, and 86% had the right sign. So rev-vdW-DF2 missed our pass mark (0.2 eV and 25%, with differences under 50% off and 85% right in sign). RPBE met it. Trends between faces are barely tested. No measured case had a halogen, a precursor or a large ligand, or was on Mo or a silicide.", "In all 26 whole reactions that were checked against tabulated enthalpies (of metal halides, carbonyls and RuO₄), all four methods put the way from the gaseous precursor to the film too far uphill, by a mean 1.6 to 1.9 eV a molecule (47% to 57% of the mean size). Their spread doesn't show this error, and how it's shared among the steps is unknown.", "That check is of clean faces. Among spectators only two values were checked, water's binding among O on Ru and CO's barrier to burning among O on Rh (with 0.44 of a layer, against the measured 0.5), and the mean absolute error was 0.18 eV (20% of the mean size) in rev-vdW-DF2, 0.33 (37%) in r²SCAN+rVV10, 0.18 (21%) in optB88-vdW and 0.27 (30%) in RPBE. These are too few for a pass.", "A lower arrangement may exist. A fragment that is no step's reactant has seldom had such a start.", "Of 161 random states and tops on covered faces, a search twice as long from another seed found one lower by over 0.1 eV for 29 (18%), by 1.12 eV at most, and only a higher one for 25. It found one for 1 of the 2 that had none.", "In 14 random cases with no spin in the narrower cells, VASP's r²SCAN+rVV10 gave the saddles' heights over their two ends within 0.008 eV of this program's on average (1.0% of their mean size), and 0.04 eV at worst."], "outcome": "The top is a saddle that was converged on DFT's forces, with a negative curvature along its mode. DFT relaxations from its two sides gave the structures before and after it. Those could stop at 0.05 eV/Å, so either may be a shelf and no true minimum.", "top_above_the_reactants_eV": {"covered": {"rev-vdW-DF2": 0.72, "r²SCAN+rVV10": 0.63, "optB88-vdW": 0.68, "RPBE": 1.49, "range": "0.86 eV, 98% of their mean size (0.09 eV without RPBE)"}, "clean": {"rev-vdW-DF2": 0.23, "r²SCAN+rVV10": 0.24, "optB88-vdW": 0.28, "RPBE": -0.07}}, "top_above_the_free_molecule_eV": {"covered": {"rev-vdW-DF2": -0.96, "r²SCAN+rVV10": -1.45, "optB88-vdW": -1.14, "RPBE": 2.22, "range": "3.67 eV, 254% of their mean size (0.49 eV without RPBE)", "signs": "differ, but only by RPBE's"}, "clean": {"rev-vdW-DF2": -4.01, "r²SCAN+rVV10": -4.7, "optB88-vdW": -3.77, "RPBE": -0.93}}, "rise_of_the_top_from_the_clean_face_eV": {"rev-vdW-DF2": 3.05, "r²SCAN+rVV10": 3.25, "optB88-vdW": 2.63, "RPBE": 3.14, "range": "0.62 eV, 21% of their mean size (0.62 eV without RPBE)", "signs": "agree"}, "rates": {"about": "By transition-state theory, at kT/h over the highest in free energy of the top and the two sides, with no tunnelling, diffusion or count of equivalent paths. Where two fragments meet, a constant is per site, and is to be multiplied by both coverages. The adsorbate's atoms vibrate harmonically on a rigid slab, with imaginary modes and those under 50 cm⁻¹ raised to that, which understates the entropy of what is loosely bound. They leave out the layer's own vibrations and the entropy of its arrangements. The products apart have no energy here, so no rise to them is counted.", "°C": [200, 300, 400], "forward": {"rev-vdW-DF2_zero_point_change_to_the_top_eV": -0.16, "rev-vdW-DF2_prefactor_over_the_top_at_300_°C_per_s": "3.9e+12", "log10_rate_constant_per_s": {"rev-vdW-DF2": [6.6, 7.7, 8.5], "r²SCAN+rVV10": [7.5, 8.5, 9.1], "optB88-vdW": [7.0, 8.1, 8.8], "RPBE": [-1.6, 0.9, 2.7], "range": [9.1, 7.6, 6.4], "range_without_RPBE": [0.9, 0.8, 0.6]}}, "from_the_gas": {"about": "Of an ideal gas that is trapped at every collision, and then either leaves or takes this step, on 15 sites a nm². It assumes a free way to where the path begins, which may be a ready hole in the layer, so the real chance may be orders of magnitude lower.", "collisions_per_site_and_s_at_10_Pa": [4200.0, 3800.0, 3500.0], "log10_chance_per_collision_if_the_way_in_is_free": {"rev-vdW-DF2": [0.0, 0.0, 0.0], "r²SCAN+rVV10": [0.0, 0.0, 0.0], "optB88-vdW": [0.0, 0.0, 0.0], "RPBE": [-28.5, -24.4, -21.5], "range": [28.5, 24.4, 21.5], "range_without_RPBE": [0.0, 0.0, 0.0]}}}, "in_rev-vdW-DF2": {"apart": {"Ir(cod)(Cp)*": "C to 1 Ir (×4)"}, "along_the_path": {"before": {"eV_against_the_top_on_the_structures_mesh": -0.23, "parting_C12–H13_Å": 1.18, "bonded": "C to 1 Ir; H to 1 Ir"}, "top": {"eV_against_the_top_on_the_structures_mesh": 0.0, "parting_C12–H13_Å": 1.61, "bonded": "C to 1 Ir (×2); H to 1 Ir"}, "after": {"eV_against_the_top_on_the_structures_mesh": -0.55, "parting_C12–H13_Å": 2.96, "bonded": "C to 1 Ir (×2); H to 2 Ir"}}, "at_the_top": {"bonds_to_the_slab_Å": {"C12–Ir(s)": [2.18], "H13–Ir(s)": [1.63], "C14–Ir(s)": [2.5]}, "own_bonds_Å": {"Ir1–C2": 2.13, "Ir1–C4": 2.15, "C2–C4": 1.44, "C4–C6": 1.52, "C6–C9": 1.54, "Ir1–C12": 2.16, "C9–C12": 1.52, "Ir1–C14": 2.17, "C12–C14": 1.45, "C14–H15": 1.15, "C14–C16": 1.53, "C2–C19": 1.51, "C16–C19": 1.53, "Ir1–C22": 2.21, "Ir1–C24": 2.25, "C22–C24": 1.44, "Ir1–C26": 2.25, "C24–C26": 1.43, "Ir1–C28": 2.29, "C26–C28": 1.43, "Ir1–C30": 2.28, "C22–C30": 1.44, "C28–C30": 1.42}, "bader_charge_e": 0.48, "bader_charges_e": {"Ir1": 0.57, "C2": -0.08, "C4": -0.08, "C6": 0.05, "C9": 0.06, "C12": -0.2, "C14": -0.2, "C16": 0.06, "C19": 0.06, "C22": -0.1, "C24": -0.07, "C26": -0.1, "C28": -0.08, "C30": -0.07}, "work_function_eV": {"the_layer_alone": 6.36, "with_it": 5.23}, "wavenumbers_cm-1": "729i 42 48 69 83 106 118 124 138 166 197 226 273 296 309 316 334 352 364 398 457 481 496 501 558 569 581 677 692 776 796 799 805 812 818 820 837 847 860 876 891 899 906 935 975 988 990 995 1002 1036 1042 1048 1060 1104 1127 1141 1166 1182 1205 1217 1234 1251 1288 1296 1307 1321 1327 1339 1347 1390 1407 1412 1416 1432 1440 1466 1896 2465 2898 2905 2947 2980 2987 3004 3007 3014 3033 3042 3085 3120 3137 3166 3176", "to_the_nearest_spectators_Å": ["H18–O(l) 2.43", "H25–O(l) 2.49", "H17–C(l) 2.50"], "structure_Å": "Ir1 0.00 0.00 3.46; C2 -1.30 0.57 5.04; H3 -0.72 0.78 5.95; C4 -1.53 -0.81 4.73; H5 -1.07 -1.54 5.41; C6 -2.79 -1.31 4.04; H7 -3.65 -0.72 4.36; H8 -2.99 -2.34 4.36; C9 -2.67 -1.30 2.50; H10 -3.61 -0.98 2.01; H11 -2.50 -2.33 2.14; C12 -1.54 -0.41 2.00; H13 -0.15 -0.83 1.29; C14 -1.54 1.00 2.31; H15 -0.83 1.73 1.78; C16 -2.65 1.61 3.17; H17 -2.93 2.60 2.80; H18 -3.55 0.99 3.07; C19 -2.22 1.71 4.64; H20 -1.67 2.65 4.79; H21 -3.10 1.74 5.30; C22 1.79 -0.07 4.76; H23 1.71 -0.05 5.84; C24 1.93 1.07 3.90; H25 1.98 2.11 4.21; C26 1.98 0.57 2.56; H27 2.06 1.16 1.64; C28 1.95 -0.86 2.60; H29 1.97 -1.51 1.73; C30 1.82 -1.27 3.96; H31 1.76 -2.29 4.31; Ir(s) -1.03 -0.87 -0.07; Ir(s) -1.56 1.74 -0.07; O(l) -5.45 2.03 1.98; O(l) 1.83 3.66 2.26; C(l) -1.45 4.31 1.73"}}, "notes": ["Ir(cod)(Cp)* is bound differently on the clean face (Ir to 5 Ir; C to 1 Ir (×5)), so the two faces' values are of unlike states.", "The two faces' tops are bound in unlike ways, so their difference includes a change of path.", "Where a top lies below the reactants or the products, the barrier is only the rise to the higher of those.", "In RPBE the reactant lies above the free molecule at this structure, so barriers and rates from that state mean little there."], "doubts": ["The barrier to getting through the layer from the gas has no estimate here, and may be what limits this step.", "Some of these results are doubtful; see the notes after them."], "notes_on_the_results": {"doubts": ["Ir(cod)(Cp)* on the clean face has a ring that lies on the slab, and holds its Ir by only one carbon, so it's well on the way to splitting."]}, "run_times": ["a search for a fragment's layers with the learned potential PET-MAD (196 atoms): 5,091 s on 16 vCPUs (AMD EPYC).", "anneals by molecular dynamics, and relaxations with a learned potential, and not DFT (148 atoms): 40 s on one shared H100.", "relaxations with a learned potential, and not DFT (148 atoms): 1 s on one shared H100.", "rev-vdW-DF2 relaxation of a slab in our DFT code, 4 runs (148 atoms): 504 to 1,521 s each on 16 vCPUs (AMD EPYC, Intel Xeon).", "rev-vdW-DF2 single point on a slab in our DFT code, with a search for lower electronic states, 4 runs (148 to 179 atoms): 121 to 1,233 s each on 16 vCPUs (AMD EPYC, Intel Xeon).", "a search for a fragment's poses with the learned potential PET-MAD (151 atoms): 768 s on 16 vCPUs (AMD EPYC).", "a search for a step's saddles with the learned potential PET-MAD, 3 runs (151 to 179 atoms): 1,096 to 3,717 s each on 16 vCPUs (AMD EPYC).", "a search for a fragment's poses among spectators with the learned potential PET-MAD (179 atoms): 955 s on 16 vCPUs (Intel Xeon).", "rev-vdW-DF2 search for a saddle and its ends in our DFT code, with the learned potential PET-MAD choosing the steps (179 atoms): 2,364 s on 16 vCPUs (AMD EPYC).", "r²SCAN+rVV10 single point on a slab in our DFT code, with a search for lower electronic states, 2 runs (148 to 179 atoms): 468 to 715 s each on 16 vCPUs (Intel Xeon).", "optB88-vdW single point on a slab in our DFT code, with a search for lower electronic states, 2 runs (148 to 179 atoms): 105 to 224 s each on 16 vCPUs (AMD EPYC, Intel Xeon).", "RPBE single point on a slab in our DFT code, with a search for lower electronic states, 2 runs (148 to 179 atoms): 93 to 102 s each on 16 vCPUs (AMD EPYC, Intel Xeon).", "rev-vdW-DF2 force constants of an adsorbate by finite differences in our DFT code, 6 runs (179 atoms): 1,548 to 6,393 s each on 16 vCPUs (AMD EPYC, Intel Xeon)."]}